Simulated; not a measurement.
{"formula": "Ti3GeC2", "space_group": "P6_3/mmc", "property": "pair of antisites", "of": {"defect": "Ge and Ti on each other's sites", "charge": 0}, "method": {"name": "r²SCAN supercell, relaxed in a fixed cell", "program": "dft", "known_error": "It wasn't checked against measurement; in our tests larger cells changed it by up to 0.52 eV, and may change it by more where the two atoms aren't neighbours or leave their sites."}, "notes": ["Two nearby atoms of unlike elements, from among Ge and Ti, were exchanged in a supercell of 108 atoms that repeats every 9.3 Å, and all atoms were relaxed in the fixed cell.", "An element's sites are numbered in the order in which the structure lists them."], "values": {"energy_to_exchange_two_nearby_atoms_eV": 4.86}, "structure": {"cell": {"a": 3.09, "c": 17.803}, "sites": [["Ti", "2a", 0, 0, 0], ["Ti", "4f", "1/3", "2/3", 0.1328], ["Ge", "2b", 0, 0, 0.25], ["C", "4f", "1/3", "2/3", 0.572]], "relaxed_in": "r²SCAN", "starting_structure": "a calculated one from the Materials Project"}, "ground_state": {"method": "r²SCAN", "program": "dft", "energy_above_hull_meV_per_atom": 0, "magnetic_order": "none"}, "notes_on_the_results": {"notes": ["The cheapest pair is Ge–Ti2 (2.75 Å), whose exchange takes 4.86 eV.", "The mean distance to the atoms that were nearest to each site goes from 2.75 to 2.80 Å with Ti on Ge's site (5 Ti and 1 Ge, which end at 2.58 to 2.91 Å) and from 2.09 to 2.06 Å with Ge on Ti2's site (3 C).", "The final run's finer k-points raised the swap's energy by 0.09 eV, which is included. A learned potential (PET-OMat) gave DFT its first guess, and found no other low minimum by pushing the atoms around this pair, leaving aside any in which it goes back. A further pair was relaxed only with that potential, which puts Ge–Ti1 (4.45 Å) higher, though it can misrank them."]}, "run_times": {"this_property": ["The learned potential PET-OMat, relaxations of a supercell with an antisite pair (108 atoms, 2 defect positions): 28 s on 16 vCPUs (Intel Xeon).", "r²SCAN relaxation in a fixed cell, 2 runs (108 atoms, 18 k-points): 2.0 min (5 steps) and 2.8 min (4 steps) on 16 vCPUs (AMD EPYC).", "r²SCAN single point, 3 runs: from 8 s (12 atoms, 1,764 k-points) to 7.2 min (108 atoms, 196 k-points) on 16 vCPUs (AMD EPYC), summing to 12 min.", "r²SCAN single point (12 atoms, 162 k-points): 6 s on 4 vCPUs (AMD EPYC).", "Together these used 4.6 vCPU-hours.", "Its runs, timed or not, include those on the perfect crystal."]}}